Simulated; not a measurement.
{"material": "amorphous SiO₂/largely crystalline HfO₂ with an oxide layer of 50% La and 50% W, at 10.9×10¹⁴ cations/cm²", "family": "thinner and thicker dipole layers between amorphous silica and largely crystalline hafnia", "design": {"dopant": "W", "codopant": "La", "share": 50, "cations": 12}, "added_cations_1e14_per_cm2": {"La": 5.44, "W": 5.44}, "method": "Learned potentials made this structure. NEP89 quenched the two films, and PET-MAD relaxed them, and then, with every mass set to 25 u, melted the middle of the stack at 5000 K, held it at 3200 K for 4.5 ps, cooled it to 1400 K in 9 ps and then to 100 K, and relaxed it. r²SCAN at 500 eV (PAW, Γ point, dipole correction) then relaxed it for up to 12 steps, towards 0.12 eV/Å. Atoms tagged 0 stayed where the potentials put them, and those tagged 2 moved as one body. The undoped stacks' and crystalline oxides' values were calculated beforehand in the DFT code, with the same PAW files. A threshold shift is the vacuum step of a blank, which is the same stack with a layer of HfO₂, less this stack's. The blank's layer has as many cations as this one. What HSE06 adds to the blank is taken from a blank with eight. No cell was tested for whether bonds still join the silica to the hafnia.", "check_against_measurements": "At this dose the method failed its check. With La, Al and Y, mean shifts from the blank were 0.37 V off, where predicting no shift gives 0.29, though the three came out in the measured order. From the stack with no layer, which wasn't the check's zero, they were 0.20 V off. The measured values were interpolated or scaled from other doses, and the other elements and quantities are unchecked at this one. Measured with La alone, in other stacks: −55 mV for each 10¹⁴/cm² (Suarez-Segovia et al., IEEE Electron Device Letters), and −0.35 V from a cap of unknown dose (Sato et al., VLSI Symposium 2008). No measured shift was compared for W.", "limits": "There is no silicon channel, gate metal or fixed charge, and the layer was put at the interface by hand. The potentials have no explicit long-range electrostatics. PET-MAD's energies favour large dipoles more than r²SCAN's do, so it probably exaggerates differences between layers. The slab's free faces can set its gap. The melt's height is fixed by an assumed volume for each oxide, which the added thickness mostly repeats.", "note": "This is one small glass. Its step scatters from glass to glass by 0.6 to 1.2 V, depending on the layer, so only the mean of many is a prediction. A state's shares are as the DFT code divides it among the atoms, and another division would give other shares.", "zero_of_the_shifts": "The blank only adds HfO₂ to HfO₂, which should shift nothing, yet its vacuum step lies 0.41 ± 0.05 V from that of the stack with no layer, for an unknown cause. So the zero of these shifts is unsure by about that much, and those from the blank were mostly more negative than the measured ones.", "threshold_shift_of_all_cells_V": {"mean": -0.725, "standard_error": 0.071, "cells": 125, "mean_from_the_stack_with_no_layer": -0.318}, "r2SCAN": {"vacuum_step_hafnia_less_silica_eV": -0.734, "slab_gap_eV": 3.43, "highest_filled_state_shares": {"O": 0.95, "Si": 0.0, "Hf": 0.05, "La": 0.0, "W": 0.0}, "lowest_empty_state_shares": {"O": 0.39, "Si": 0.0, "Hf": 0.01, "La": 0.05, "W": 0.55}, "threshold_shift_V": -1.095, "largest_force_left_eV_per_angstrom": 0.671, "dopants": {"La": {"effective_coordination_number": 6.15, "oxygen_bond_angstrom": 2.449, "share_of_its_oxygens_on_Si": 0.33, "share_of_its_oxygens_on_Hf": 0.19}, "W": {"effective_coordination_number": 4.28, "oxygen_bond_angstrom": 1.816, "share_of_its_oxygens_on_Si": 0.08, "share_of_its_oxygens_on_Hf": 0.28}}, "Si_O_Si_bridges": 43, "oxygens_on_one_Si": 10, "O_O_bonds": 0}, "structure_from_the_learned_potentials": {"cell_angstrom": [10.5, 10.5, 32.0], "elements": "O Si O O O O Si O O O Si O O O Si O O Si O Si O Si O O O Si O Si Si O Si Si O O O O Si O O O O O Si O O O O O Si Si Si Si O O O O O O O O Si O O Si Si Si O O Si O Si O O Hf O Hf Hf Hf Hf O Hf O Hf Hf O O Hf O Hf O Hf O Hf O O Hf O O O Hf O Hf O O O O O O O O O O Hf O O O O O O O O O O O Hf Hf Hf O Hf O O Hf O O O O Hf O Hf O Hf O O O O O La La O O O O O O O La O W W O O O O La W O O O O O O O O W O O O La W O W La O", "tags": "010100001001101001000101011101000010001111011110110101011011111010010011112211221221121212112222111112212221122121222111122212211112121112222121111111111111111111111111111111111111111", "positions_angstrom": [[2.121, 7.28, 5.263], [6.346, 8.594, 9.979], [10.264, 1.556, 7.998], [1.251, 2.183, 9.992], [2.691, 8.242, 7.752], [8.355, 8.876, 6.818], [4.831, 10.38, 6.147], [0.05, 10.174, 6.037], [5.56, 1.665, 11.535], [6.27, 8.581, 8.385], [0.687, 0.964, 6.774], [1.461, 9.95, 11.016], [9.298, 5.001, 14.178], [10.127, 7.461, 5.634], [1.523, 8.322, 11.305], [0.096, 8.623, 8.05], [5.405, 4.219, 6.413], [6.113, 5.716, 10.031], [1.073, 3.748, 7.603], [0.381, 2.865, 8.757], [3.674, 9.359, 5.568], [8.34, 3.44, 10.468], [3.021, 3.514, 5.74], [6.984, 7.087, 10.271], [0.8, 4.905, 5.279], [5.818, 6.698, 14.369], [7.34, 3.335, 14.484], [2.037, 0.988, 10.837], [0.868, 6.426, 5.847], [5.443, 5.089, 14.163], [1.425, 3.586, 6.028], [3.498, 0.993, 8.369], [4.831, 1.484, 5.673], [4.603, 10.494, 7.739], [6.999, 9.931, 10.604], [6.742, 6.724, 6.656], [9.913, 8.779, 6.588], [4.023, 2.496, 7.971], [3.381, 0.791, 9.943], [9.579, 2.286, 13.91], [2.159, 0.562, 16.581], [7.882, 1.895, 10.313], [6.857, 8.356, 6.9], [5.176, 7.526, 13.128], [0.355, 7.945, 12.347], [9.648, 3.672, 9.505], [7.083, 4.437, 10.137], [1.055, 6.288, 7.465], [0.067, 8.515, 13.847], [5.9, 3.784, 15.157], [1.317, 7.613, 8.355], [8.796, 6.302, 15.039], [0.813, 2.128, 5.624], [7.431, 6.849, 14.311], [2.126, 0.716, 7.517], [2.874, 7.699, 11.966], [2.368, 1.603, 12.294], [6.137, 9.443, 5.904], [8.61, 3.78, 12.025], [1.367, 7.451, 9.944], [4.423, 7.353, 11.722], [9.891, 0.568, 15.609], [3.063, 5.188, 17.121], [5.452, 5.758, 7.026], [6.973, 0.937, 11.291], [3.242, 7.932, 6.235], [4.287, 6.706, 6.419], [4.863, 8.454, 10.626], [4.372, 2.923, 6.428], [5.309, 5.519, 8.633], [8.691, 3.624, 13.628], [9.992, 7.387, 14.839], [4.326, 9.721, 23.093], [7.785, 5.65, 21.172], [2.59, 3.346, 24.716], [4.341, 4.76, 25.202], [4.37, 5.656, 21.385], [9.618, 3.009, 22.566], [4.34, 10.008, 25.215], [6.095, 5.872, 24.922], [6.092, 8.24, 22.616], [9.589, 3.343, 24.72], [0.84, 4.758, 25.202], [2.603, 8.375, 22.606], [6.962, 8.927, 17.773], [2.59, 0.62, 24.919], [9.556, 8.193, 22.594], [4.339, 8.634, 26.687], [1.019, 0.554, 21.387], [7.837, 3.385, 26.674], [4.394, 0.42, 21.386], [9.635, 1.39, 21.19], [9.591, 2.092, 26.304], [2.59, 8.594, 24.732], [4.337, 3.388, 26.673], [0.842, 10.006, 25.215], [0.921, 1.969, 22.854], [5.903, 4.296, 21.116], [7.831, 1.938, 22.854], [0.833, 5.582, 21.33], [2.683, 6.984, 20.592], [7.842, 4.758, 25.205], [0.84, 6.192, 26.733], [7.946, 9.705, 23.044], [4.341, 0.949, 26.732], [6.088, 3.348, 24.718], [6.088, 8.596, 24.732], [0.764, 4.464, 23.062], [7.865, 4.471, 22.903], [0.841, 0.948, 26.734], [0.843, 3.387, 26.672], [0.468, 2.726, 17.515], [2.591, 7.339, 26.311], [4.379, 4.465, 23.116], [7.846, 6.192, 26.735], [9.59, 0.615, 24.924], [6.093, 0.621, 24.921], [0.754, 9.706, 22.954], [3.156, 2.505, 18.428], [6.084, 6.83, 21.001], [0.971, 7.181, 22.673], [9.592, 5.87, 24.917], [9.589, 8.592, 24.73], [4.341, 6.193, 26.731], [6.107, 3.03, 22.654], [7.839, 10.006, 25.217], [6.091, 2.096, 26.302], [0.428, 5.103, 16.186], [2.677, 3.056, 22.653], [2.64, 4.475, 21.259], [4.41, 1.89, 22.882], [2.592, 2.097, 26.301], [6.091, 9.644, 21.229], [2.589, 5.872, 24.917], [1.135, 5.502, 19.226], [2.672, 9.686, 21.121], [7.785, 0.468, 21.395], [7.841, 0.947, 26.737], [9.592, 7.338, 26.311], [0.841, 8.634, 26.687], [6.092, 7.341, 26.313], [4.258, 7.187, 22.75], [7.836, 8.632, 26.688], [9.589, 6.657, 21.197], [5.922, 4.287, 16.677], [7.251, 0.069, 15.437], [5.528, 3.236, 18.922], [3.066, 8.558, 16.049], [1.718, 7.401, 17.565], [4.772, 10.145, 16.49], [4.312, 5.374, 19.251], [7.703, 0.184, 19.274], [1.338, 9.359, 14.386], [2.294, 3.624, 14.58], [9.272, 9.514, 13.596], [6.252, 6.529, 17.816], [6.102, 1.71, 20.979], [5.928, 0.032, 17.754], [8.584, 9.011, 18.993], [8.413, 6.003, 16.573], [5.182, 7.242, 15.732], [7.681, 0.859, 12.75], [9.269, 9.282, 20.782], [9.627, 4.759, 18.244], [2.067, 5.086, 15.618], [2.407, 6.539, 14.689], [4.075, 7.718, 18.223], [9.881, 9.168, 17.911], [7.804, 7.166, 22.808], [2.714, 1.686, 21.095], [4.873, 2.651, 14.646], [9.746, 4.191, 20.904], [4.829, 0.282, 19.14], [1.724, 1.579, 18.001], [8.239, 7.244, 19.17], [1.055, 0.554, 19.29], [7.5, 4.779, 19.211], [4.289, 3.11, 12.586], [8.557, 0.503, 14.412], [4.868, 5.822, 11.164], [2.774, 6.507, 18.736], [1.285, 1.351, 14.494], [6.47, 1.679, 17.417]]}, "structure_after_r2SCAN": {"cell_angstrom": [10.5, 10.5, 32.0], "elements": "O Si O O O O Si O O O Si O O O Si O O Si O Si O Si O O O Si O Si Si O Si Si O O O O Si O O O O O Si O O O O O Si Si Si Si O O O O O O O O Si O O Si Si Si O O Si O Si O O Hf O Hf Hf Hf Hf O Hf O Hf Hf O O Hf O Hf O Hf O Hf O O Hf O O O Hf O Hf O O O O O O O O O O Hf O O O O O O O O O O O Hf Hf Hf O Hf O O Hf O O O O Hf O Hf O Hf O O O O O La La O O O O O O O La O W W O O O O La W O O O O O O O O W O O O La W O W La O", "tags": "010100001001101001000101011101000010001111011110110101011011111010010011112211221221121212112222111112212221122121222111122212211112121112222121111111111111111111111111111111111111111", "positions_angstrom": [[2.121, 7.28, 5.263], [6.557, 8.504, 9.962], [10.264, 1.556, 7.998], [1.244, 2.163, 10.0], [2.691, 8.242, 7.752], [8.355, 8.876, 6.818], [4.831, 10.38, 6.147], [0.05, 10.174, 6.037], [5.773, 1.386, 11.45], [6.27, 8.581, 8.385], [0.687, 0.964, 6.774], [1.549, 9.923, 10.963], [9.58, 4.988, 13.903], [10.127, 7.461, 5.634], [1.672, 8.31, 11.273], [0.096, 8.623, 8.05], [5.405, 4.219, 6.413], [6.199, 5.65, 9.98], [1.073, 3.748, 7.603], [0.381, 2.865, 8.757], [3.674, 9.359, 5.568], [8.369, 3.377, 10.378], [3.021, 3.514, 5.74], [7.159, 6.968, 10.129], [0.8, 4.905, 5.279], [6.182, 6.454, 14.32], [7.965, 2.914, 14.459], [2.071, 0.984, 10.839], [0.868, 6.426, 5.847], [6.076, 4.812, 14.071], [1.425, 3.586, 6.028], [3.498, 0.993, 8.369], [4.831, 1.484, 5.673], [4.603, 10.494, 7.739], [7.352, 9.79, 10.509], [6.742, 6.724, 6.656], [9.913, 8.779, 6.588], [4.023, 2.496, 7.971], [3.419, 0.829, 9.941], [10.185, 2.333, 13.444], [2.77, 0.251, 16.45], [8.026, 1.814, 10.169], [6.857, 8.356, 6.9], [5.275, 7.28, 13.239], [0.552, 7.957, 12.372], [9.677, 3.717, 9.463], [7.074, 4.304, 10.01], [1.055, 6.288, 7.465], [0.408, 8.544, 13.878], [6.464, 3.49, 15.054], [1.317, 7.613, 8.355], [9.08, 6.25, 14.814], [0.813, 2.128, 5.624], [7.735, 6.85, 14.096], [2.126, 0.716, 7.517], [3.054, 7.689, 11.879], [2.496, 1.521, 12.295], [6.137, 9.443, 5.904], [8.548, 3.724, 11.937], [1.412, 7.428, 9.937], [4.605, 7.285, 11.778], [9.846, 1.139, 15.69], [3.56, 4.711, 17.021], [5.452, 5.758, 7.026], [7.233, 0.792, 11.178], [3.242, 7.932, 6.235], [4.287, 6.706, 6.419], [5.177, 8.429, 10.798], [4.372, 2.923, 6.428], [5.309, 5.519, 8.633], [9.137, 3.533, 13.416], [10.22, 7.409, 14.785], [4.96, 9.127, 22.915], [8.454, 5.073, 21.117], [3.242, 2.728, 24.562], [4.992, 4.142, 25.048], [5.008, 5.117, 21.249], [10.252, 2.417, 22.448], [4.992, 9.39, 25.062], [6.746, 5.254, 24.768], [6.744, 7.68, 22.446], [10.24, 2.725, 24.566], [1.492, 4.14, 25.048], [3.232, 7.808, 22.418], [7.628, 8.554, 17.582], [3.241, 0.002, 24.766], [10.212, 7.658, 22.4], [4.99, 8.016, 26.534], [1.66, 0.022, 21.203], [8.488, 2.767, 26.521], [5.034, -0.127, 21.232], [10.261, 0.858, 21.072], [10.242, 1.474, 26.15], [3.241, 7.976, 24.578], [4.988, 2.77, 26.519], [1.493, 9.388, 25.062], [1.574, 1.379, 22.7], [6.592, 3.784, 20.983], [8.453, 1.352, 22.736], [1.434, 5.018, 21.227], [3.297, 6.462, 20.506], [8.494, 4.14, 25.052], [1.491, 5.574, 26.579], [8.614, 9.11, 22.86], [4.992, 0.331, 26.578], [6.739, 2.73, 24.564], [6.739, 7.978, 24.578], [1.421, 3.856, 22.923], [8.493, 3.879, 22.82], [1.492, 0.33, 26.58], [1.494, 2.769, 26.519], [1.371, 2.551, 17.182], [3.242, 6.721, 26.158], [5.036, 3.883, 22.951], [8.497, 5.574, 26.582], [10.242, -0.003, 24.771], [6.744, 0.003, 24.768], [1.396, 9.123, 22.771], [3.957, 2.086, 18.338], [6.744, 6.31, 20.828], [1.579, 6.602, 22.546], [10.243, 5.252, 24.764], [10.24, 7.974, 24.577], [4.992, 5.576, 26.578], [6.738, 2.461, 22.508], [8.49, 9.388, 25.064], [6.742, 1.478, 26.149], [0.827, 4.809, 15.882], [3.32, 2.49, 22.498], [3.275, 3.947, 21.131], [5.058, 1.309, 22.748], [3.243, 1.479, 26.148], [6.749, 9.102, 21.076], [3.24, 5.255, 24.763], [1.753, 4.984, 19.162], [3.293, 9.146, 20.939], [8.417, -0.063, 21.247], [8.492, 0.329, 26.584], [10.243, 6.721, 26.158], [1.492, 8.016, 26.534], [6.744, 6.723, 26.159], [4.908, 6.618, 22.606], [8.487, 8.014, 26.535], [10.216, 6.17, 20.94], [6.514, 3.927, 16.588], [7.536, -0.256, 15.179], [6.272, 2.815, 18.77], [3.472, 8.24, 15.995], [2.204, 6.83, 17.438], [5.297, 9.67, 16.396], [4.915, 4.915, 19.1], [8.35, -0.229, 19.124], [1.774, 9.173, 14.455], [2.798, 3.344, 14.444], [9.943, 9.879, 13.724], [6.813, 6.202, 17.78], [6.744, 1.181, 20.839], [6.504, -0.425, 17.601], [9.338, 8.706, 18.742], [8.734, 5.782, 16.304], [5.625, 6.84, 15.762], [8.011, 0.784, 12.6], [9.999, 8.812, 20.546], [10.211, 4.76, 18.004], [2.534, 4.765, 15.524], [2.939, 6.221, 14.626], [4.53, 7.335, 18.205], [10.589, 9.099, 17.642], [8.472, 6.583, 22.648], [3.373, 1.144, 20.955], [5.447, 2.377, 14.515], [10.297, 3.691, 20.859], [5.458, -0.249, 19.028], [2.452, 1.32, 17.853], [9.124, 6.916, 18.717], [1.649, 0.369, 19.13], [8.163, 4.46, 19.055], [4.552, 2.841, 12.56], [8.732, 0.67, 14.363], [5.026, 5.785, 11.157], [3.354, 6.008, 18.626], [1.461, 1.206, 14.537], [7.038, 1.221, 17.254]]}, "run_times": ["melt and quench of 2 cells with the learned potential PET-MAD, 64 runs (183 atoms): 2,870 to 6,989 s each on 4 vCPUs (AMD EPYC, Intel Xeon).", "r²SCAN relaxation, 127 runs (183 atoms): 169 to 1,057 s each on 16 vCPUs (AMD EPYC, Intel Xeon).", "HSE06 single point, 3 runs (183 atoms): 567 to 1,254 s each on 16 vCPUs (AMD EPYC, Intel Xeon)."]}